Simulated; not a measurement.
{"formula": "YSc2AuN", "space_group": "P4/mmm", "property": "plasma frequency and Fermi velocity", "method": {"name": "r²SCAN", "program": "The DFT code and BoltzTraP2 26.3.1", "known_error": "In our tests on 28 metals, its plasma frequencies missed the measured ones by 13% in the median and were mostly too high, most of all in the magnets Fe and FeSn, at 1.7 and 2.6 times the measured."}, "notes": ["BoltzTraP2 interpolated the bands from 210 irreducible k-points. The sums over the Fermi surface are at 300 K, without spin–orbit coupling. The plasma frequency is Drude's, unscreened. All electrons are taken to have one mean free path λ, which isn't calculated. Correlations that make electrons heavier are left out.", "These are the figures of the magnetic order that is given, and can change much with that order."], "caution": "The crystal's structure or ground state is in some doubt; see the notes after the results.", "structure": {"cell": {"a": 4.383, "c": 4.78}, "sites": [["Y", "1a", 0, 0, 0], ["Sc", "2e", 0, 0.5, 0.5], ["Au", "1c", 0.5, 0.5, 0], ["N", "1b", 0, 0, 0.5]], "relaxed_in": "r²SCAN", "starting_structure": "a calculated one from the Alexandria database"}, "values": {"plasma_frequency_eV": 2.43, "rms_fermi_velocity_1e5_m_per_s": 2.8, "resistivity_times_mean_free_path_1e-16_ohm_m2": 26.6, "lowest_plasma_frequency_eV": 1.97, "highest_plasma_frequency_eV": 2.63, "resistivity_times_mean_free_path_along_best_axis_1e-16_ohm_m2": 23.5, "resistivity_times_mean_free_path_along_worst_axis_1e-16_ohm_m2": 36.1, "spin_polarisation_of_current_percent": -43}, "ground_state": {"method": "r²SCAN", "program": "dft", "energy_above_hull_meV_per_atom": 89, "magnetic_order": "ferromagnetic"}, "notes_on_the_results": {"notes": ["The plasma frequency is 2.63 eV in the ab plane and 1.97 along c, with a root mean square of 2.43.", "The resistivity times λ is 23.5 × 10⁻¹⁶ Ω m² in the ab plane and 36.1 along c, with a harmonic mean of 26.6.", "The mean plasma frequency is 1.30 eV for the majority spin and 2.05 eV for the minority spin, which add in squares. In these sums the two spins have 0.26 and 0.27 states per eV and atom, with root-mean-square velocities of 2.12 and 3.33 × 10⁵ m/s. With one relaxation time, the current's spin polarisation is 43%, in favour of the minority spin.", "The remaining notes are on the crystal's structure and ground state.", "DFT often gives a metal weak moments that the real one lacks, so this one's may not be real."]}, "run_times": {"this_property": ["r²SCAN single point with band energies (5 atoms, 896 k-points, bands at 90 k-points, spin-polarised): 21 s on 4 vCPUs (Intel Xeon).", "r²SCAN single point with band energies, 2 runs (5 atoms, 896 k-points, spin-polarised): 6 s (bands at 210 k-points) and 12 s (bands at 320 k-points) on 16 vCPUs (AMD EPYC).", "BoltzTraP2, band interpolation and Boltzmann transport, 2 runs (5 atoms, 9 bands): 5 s (90 irreducible k-points) and 6 s (210 irreducible k-points) on 4 vCPUs (AMD EPYC).", "Together these used 6.9 vCPU-minutes."]}}